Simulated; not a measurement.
{"formula": "KAmO3", "space_group": "Pm-3m", "property": "refractive index and optical absorption", "method": {"name": "r²SCAN by independent particles, moved to HSE06's gap, without excitons, local fields, phonons or spin–orbit coupling", "program": "dft", "known_error": "We have no test on magnets, and in our tests on 54 other crystals with direct gaps over 1.2 eV, it missed the refractive index measured below the gap by 3% on average."}, "notes": ["Spin–orbit coupling, which is left out, splits a partly filled f shell, and may change the gap and this spectrum markedly.", "The onsets share the error of HSE06's gap. We have no test on such magnets, and in our tests on four magnetic dioxides of actinides HSE06 missed the measured gap by 0.3 eV on average.", "The remaining notes are on the crystal's structure and ground state.", "Nearly all the compounds of Am from which the hull is built are copies of like elements' compounds, so a missing competing phase is likelier than usual.", "A partly filled 5f shell has several states in r²SCAN, and a calculation can end in one that is up to 0.1 eV per atom above the lowest, with another gap and another ranking of the magnetic orders. In our tests against measurement, r²SCAN bound trivalent americium too weakly, by about 0.8 eV for each Am atom, and tetravalent by 0.4. So it can make americium divalent where it really isn't.", "r²SCAN puts the filled 5f levels of americium too high and the empty ones too low, so the real gap may be much wider than r²SCAN's, as it was by 1.5 to 2 eV in our tests of three dioxides.", "With spin–orbit coupling a gap in r²SCAN is usually too narrow, so it needn't be nearer the real one than the gap without.", "r²SCAN can choose the wrong magnetic order, or give one to a crystal that really has none."], "caution": "Some of these results are doubtful; see the notes after them.", "structure": {"cell": {"a": 4.234}, "sites": [["K", "1a", 0, 0, 0], ["Am", "1b", 0.5, 0.5, 0.5], ["O", "3c", 0, 0.5, 0.5]], "relaxed_in": "r²SCAN", "starting_structure": "a guess, made by putting other elements into another crystal's structure, with its cell estimated from like compounds, by learned potentials and a fit to DFT's volumes"}, "values": {"refractive_index_at_long_wavelengths": 2.36, "electronic_permittivity": 5.58, "refractive_index_at_589_nm": 2.57, "abbe_number": null, "onset_of_direct_absorption_at_1_per_μm_eV": 2.63, "onset_above_band_gap_eV": 0.11, "onset_of_direct_absorption_at_10_per_μm_eV": 2.77, "direct_absorption_at_589_nm_per_μm": 0, "efficiency_of_an_ideal_solar_cell_0.5_μm_thick_by_direct_absorption_percent": 9.5}, "ground_state": {"method": "r²SCAN", "program": "dft", "energy_above_hull_meV_per_atom": 3, "magnetic_order": "antiferromagnetic"}, "notes_on_the_results": {"notes": ["Every transition is moved up by 1.39 eV, which makes the least direct gap 2.63 eV, as in HSE06. The band gap in HSE06 is 2.53 eV, and without phonons nothing is absorbed between the two.", "The transition across r²SCAN's least direct gap is forbidden or nearly so: its Kane energy 2|p|²/m is under 0.01 eV. The first transition at that point whose mean Kane energy is 1 eV or more lies 1.44 eV higher.", "Up to 10 eV, the mean ε₂, smoothed by 0.1 eV, has 5 peaks, of which the lowest in energy and the most prominent are 3.6 at 3.1 eV, 5.8 at 4.1 eV, 11 at 5.1 eV and 5.1 at 6.3 eV.", "The index rises by 0.3038 from 656 to 486 nm, for an Abbe number of 5.2, which doesn't count, since the crystal absorbs at or near those wavelengths.", "Sunlight (AM1.5G) offers 5.9 mA/cm² above the band gap of 2.53 eV, of which a film 500 nm thick on a mirror, with no reflection at its front, absorbs 4.7 by direct transitions. With only the radiative loss of a perfect absorber with that gap, a film's efficiency would be 9.5%. That is as uncertain as the absorption near the edge.", "The shift exceeds the gap that it corrects, so the strength of the absorption near the edge is uncertain. Where that absorption is strong, the index is uncertain too, even at long wavelengths. In a magnet one shift for all transitions is crude, and those within an ion's own shell, which colour many such crystals, are missing. With Am, spin–orbit coupling could lower the edge by anything from almost nothing to about 1.2 eV, and no value from this spectrum is corrected for that. If p, d or f levels of Am form a band edge, spin–orbit coupling mixes them, which can brighten a weak or forbidden transition, though not one that parity forbids. r²SCAN misplaces the f levels of Am, so the transitions from or to them are unreliable.", "The remaining notes are on the crystal's structure and ground state.", "The ground state's moments on americium are the spins alone, without the orbital moments that spin–orbit coupling brings. The real moments on americium, and their order, may be quite different, or they may vanish."]}, "run_times": {"this_property": ["HSE06 single point with band energies, 2 runs (10 atoms, 4×4×4 k-mesh, bands at 1 k-point, spin-polarised): 39 to 49 s each on 16 vCPUs (Intel Xeon).", "PBEsol+U single point, 2 runs (10 atoms, 16 k-points, spin-polarised): 4 to 10 s each on 4 vCPUs (Intel Xeon).", "PBEsol+U search for the lowest filling of the orbitals (10 atoms, 16 k-points, spin-polarised, light settings): 5 s on 4 vCPUs (Intel Xeon).", "r²SCAN single point with independent-particle optics, 2 runs (10 atoms, 7×7×7 k-mesh, spin-polarised): 34 s (1 k-point for the optics, 38 empty bands) and 3.6 min (57 empty bands, k·p interpolation between the k-points) on 4 vCPUs (Intel Xeon).", "Together these used 41 vCPU-minutes."]}}